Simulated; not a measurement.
{"formula": "MgPt2Zn2Ga2", "space_group": "R-3m", "property": "plasma frequency and Fermi velocity", "method": {"name": "r²SCAN", "program": "The DFT code and BoltzTraP2 26.3.1", "known_error": "In our tests on 28 metals, its plasma frequencies missed the measured ones by 13% in the median and were mostly too high, most of all in the magnets Fe and FeSn, at 1.7 and 2.6 times the measured."}, "notes": ["BoltzTraP2 interpolated the bands from 213 irreducible k-points. The sums over the Fermi surface are at 300 K, without spin–orbit coupling. The plasma frequency is Drude's, unscreened. All electrons are taken to have one mean free path λ, which isn't calculated. Correlations that make electrons heavier are left out."], "values": {"plasma_frequency_eV": 6.83, "rms_fermi_velocity_1e5_m_per_s": 11.4, "resistivity_times_mean_free_path_1e-16_ohm_m2": 12.7, "lowest_plasma_frequency_eV": 3.5, "highest_plasma_frequency_eV": 7.98, "resistivity_times_mean_free_path_along_best_axis_1e-16_ohm_m2": 9.48, "resistivity_times_mean_free_path_along_worst_axis_1e-16_ohm_m2": 40.9}, "structure": {"cell": {"a": 4.328, "c": 20.558}, "sites": [["Mg", "3a", 0, 0, 0], ["Pt", "6c", 0, 0, 0.2588], ["Zn", "6c", 0, 0, 0.1347], ["Ga", "6c", 0, 0, 0.3993]], "relaxed_in": "r²SCAN", "starting_structure": "a calculated one from the Alexandria database"}, "ground_state": {"method": "r²SCAN", "program": "dft", "energy_above_hull_meV_per_atom": 23, "magnetic_order": "none"}, "notes_on_the_results": {"notes": ["The plasma frequency is 7.98 eV in the ab plane and 3.50 along c, with a root mean square of 6.83. On their own k-mesh, these sums have 0.22 states per eV and atom at the Fermi level.", "The resistivity times λ is 9.48 × 10⁻¹⁶ Ω m² in the ab plane and 40.9 along c, with a harmonic mean of 12.7."]}, "run_times": {"this_property": ["r²SCAN single point with band energies, 2 runs (7 atoms, 500 k-points): 8 s (bands at 98 k-points) and 16 s (bands at 213 k-points) on 4 vCPUs (AMD EPYC).", "r²SCAN single point with band energies (7 atoms, 500 k-points, bands at 320 k-points): 9 s on 16 vCPUs (AMD EPYC).", "BoltzTraP2, band interpolation and Boltzmann transport, 2 runs (7 atoms, 5 bands): 11 s (98 irreducible k-points) and 12 s (213 irreducible k-points) on 4 vCPUs (Intel Xeon).", "Together these used 5.5 vCPU-minutes."]}}